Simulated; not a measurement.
{"formula": "Li3Tl(NO3)4", "space_group": "R32", "property": "effective masses", "method": {"name": "r²SCAN without spin–orbit coupling or phonons, as the bare bands' conductivity masses, averaged over each edge's carriers at 300 K", "program": "The DFT code and BoltzTraP2 26.3.1"}, "notes": ["A carrier's mass is the harmonic mean over directions.", "The distance to the next band is the least at one k-point, among the states within 0.1 eV of the edge.", "Spin–orbit coupling on its heavy atoms can change the masses markedly.", "Coordinates of k are in the reciprocal axes of the conventional cell.", "The remaining notes are on the crystal's structure and ground state.", "The gap in r²SCAN is typically 20 to 30% too narrow, by our tests."], "caution": "Some of these results are doubtful; see the notes after them.", "structure": {"cell": {"a": 9.782, "c": 8.291}, "sites": [["Li", "9d", 0.538, 0, 0], ["Tl", "3a", 0, 0, 0], ["N", "3b", 0, 0, 0.5], ["N", "9e", 0.4577, 0, 0.5], ["O", "9e", 0.5866, 0, 0.5], ["O", "9e", 0.8718, 0, 0.5], ["O", "18f", 0.0004, 0.2113, 0.7937]], "relaxed_in": "r²SCAN", "starting_structure": "a calculated one from the Alexandria database"}, "values": {"electron_mass_mₑ": 8.5, "electron_masses_by_direction_mₑ": {"in the ab plane": 7.4, "along c": 12}, "electron_density_of_states_mass_mₑ": 18, "effective_density_of_conduction_states_at_300_K_per_cm3": 2e+21, "conduction_bottom_at": "zone-boundary point k = (0.5, 0.5, 0)", "distance_to_the_next_conduction_band_eV": 0.0, "hole_mass_mₑ": 7.4, "hole_masses_by_direction_mₑ": {"in the ab plane": 5.5, "along c": 25}, "hole_density_of_states_mass_mₑ": 12, "effective_density_of_valence_states_at_300_K_per_cm3": 1.1e+21, "valence_top_at": "zone-boundary point k = (0, 1, 0.5)", "distance_to_the_next_valence_band_eV": 0.05}, "ground_state": {"method": "r²SCAN", "program": "dft", "energy_above_hull_meV_per_atom": 38, "magnetic_order": "none"}, "notes_on_the_results": {"notes": ["HSE06 puts the valence top at zone-boundary point k = (0.5, 0, 0.5), so the holes' masses may differ from these."], "on_the_method": {"known_error": "We have no test on bands as narrow as its electrons' and holes', whose masses depend strongly on the functional, and whose real carriers often hop as small polarons."}}, "run_times": {"this_property": ["r²SCAN single point with band energies, 2 runs (20 atoms, 54 k-points): 9 s (bands at 1 k-point) and 21 s (bands at 40 k-points) on 4 vCPUs (Intel Xeon).", "r²SCAN single point with band energies, 4 runs (20 atoms, 54 k-points): from 13 s (bands at 320 k-points) to 27 s (bands at 246 k-points) on 16 vCPUs, summing to 76 s.", "BoltzTraP2, band interpolation and Boltzmann transport (20 atoms, 5 bands, 370 irreducible k-points): 5 s on 4 vCPUs (Intel Xeon).", "Together these used 23 vCPU-minutes."]}}